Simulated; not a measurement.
{"formula": "Sr3Al2SnSi", "space_group": "Imm2", "property": "relaxed structure and formation energy", "method": {"name": "r²SCAN", "program": "dft", "known_error": "On alloys and other crystals with few anions or none in our tests, it missed measured formation enthalpies by 0.05 eV per atom and volumes by 1.5% on average. Its competing phases and elements may have used any of our builds. Put on one zero, their energies agreed within 0.13 meV per atom in nine of ten, but about one magnetic run in fifty ended in another state."}, "notes": ["A learned potential took the relaxation's first steps, and DFT finished it. No distortion of lower symmetry was looked for, except any that an order of spins or orbitals brings, so the crystal may be unstable against one.", "The values with spin–orbit coupling rest on a further run, with no atom moved. All the others leave it out.", "The hull is built from a list of measured and predicted phases of these elements, in the same method. Most of those were relaxed by a learned potential and then loosely by DFT, which in a few left the potential's cell as it was.", "The states at the Fermi level are averaged over about 0.1 eV.", "A label such as Sr1 counts that element's sites, in the structure's order.", "The formation energy is relative to fcc Sr (ferromagnetic in r²SCAN, unlike the real metal; the moments lower that metal by about 8 meV per Sr atom), fcc Al, grey Sn and diamond Si.", "Our list of phases has no other structure of this formula, so none was compared.", "r²SCAN puts grey tin, the reference for Sn, about 0.1 eV per atom too far below white tin, the metal (against the real difference in Mehl et al., arXiv:2010.07168). So a metal's formation energy can be about 0.1 eV too high for each Sn atom, as our fit to measured intermetallics also finds, with a wide scatter. That changes its energy above the hull only where elemental Sn is a competing phase."], "structure": {"cell": {"a": 4.348, "b": 4.925, "c": 19.573}, "sites": [["Sr", "2a", 0, 0, 0], ["Sr", "2a", 0, 0, 0.3679], ["Sr", "2b", 0, 0.5, 0.6783], ["Al", "2b", 0, 0.5, 0.1125], ["Al", "2b", 0, 0.5, 0.2424], ["Sn", "2a", 0, 0, 0.8226], ["Si", "2a", 0, 0, 0.5431]], "relaxed_in": "r²SCAN", "before_relaxation": {"source": "a calculated one from the Open Quantum Materials Database", "space_group": "Imm2", "cell": {"a": 4.351, "b": 4.902, "c": 19.635}, "sites": [["Sr", "2a", 0, 0, 0], ["Sr", "2a", 0, 0, 0.3683], ["Sr", "2b", 0, 0.5, 0.6784], ["Al", "2b", 0, 0.5, 0.1123], ["Al", "2b", 0, 0.5, 0.242], ["Sn", "2a", 0, 0, 0.8231], ["Si", "2a", 0, 0, 0.5426]]}}, "values": {"formation_energy_eV_per_atom": -0.536, "energy_above_hull_meV_per_atom": 15, "cohesive_energy_eV_per_atom": 3.46, "band_gap_eV": 0.0, "states_at_fermi_level_per_eV_per_atom": 0.28, "unenhanced_sommerfeld_coefficient_mJ_per_K2_per_mol_of_atoms": 0.67, "density_g_per_cm3": 3.67, "volume_Å3_per_atom": 29.94, "magnetic_order": "none", "formation_energy_with_spin_orbit_eV_per_atom": -0.536, "band_gap_with_spin_orbit_eV": 0.0, "states_at_fermi_level_with_spin_orbit_per_eV_per_atom": 0.28, "dimensions_of_bonding": 3, "is_polar": true, "nearest_neighbours_Å": {"Al–Al": 2.54, "Al–Si": 2.56, "Al–Sn": 2.68, "Sr–Al": 3.3, "Sr–Sn": 3.4}, "neighbours": {"Sr1": "2 Al at 3.30 Å, 4 Si at 3.39 Å, 1 Sn at 3.47 Å and 6 Sr (2 at 4.11 and 4 at 4.18 Å)", "Sr2": "4 Sn at 3.40 Å, 1 Si at 3.43 Å, 2 Al at 3.48 Å and 8 Sr (4 at 4.18, 2 at 4.30 and 2 at 4.35 Å)", "Sr3": "8 Al (4 at 3.52 and 4 at 3.53 Å), 2 Si at 3.61 Å, 2 Sn at 3.75 Å and 6 Sr (2 at 4.11, 2 at 4.30 and 2 at 4.35 Å)", "Al1": "1 Al at 2.54 Å, 2 Si at 2.56 Å and 6 Sr (2 at 3.30 and 4 at 3.53 Å)", "Al2": "1 Al at 2.54 Å, 2 Sn at 2.68 Å and 6 Sr (2 at 3.48 and 4 at 3.52 Å)", "Sn": "2 Al at 2.68 Å (108° apart) and 7 Sr (4 at 3.40, 1 at 3.47 and 2 at 3.75 Å)", "Si": "2 Al at 2.56 Å (116° apart) and 7 Sr (4 at 3.39, 1 at 3.43 and 2 at 3.61 Å)"}, "lowest_mixture_of_other_formulas": [{"formula": "Sr3Al2Si2", "space_group": "Immm", "share_of_atoms": 0.5, "formation_energy_eV_per_atom": -0.483, "structure_is_from": "the Materials Project"}, {"formula": "Sr3Al2Sn2", "space_group": "Immm", "share_of_atoms": 0.5, "formation_energy_eV_per_atom": -0.617, "structure_is_from": "the Materials Project"}], "energy_above_that_mixture_meV_per_atom": 15}, "notes_on_the_results": {"notes": ["No moments survive from a start with parallel spins.", "Its electrons could fill whole bands, but these overlap the next by at least 1.32 eV."]}, "run_times": {"relaxation_and_ground_state": ["The learned potential PET-MAD, first guess at the structure, which DFT may not use (7 atoms): 13 s on 4 vCPUs (AMD EPYC).", "r²SCAN single point, 4 runs (7 atoms): from 9 s (160 k-points, light settings) to 22 s (480 k-points) on 4 vCPUs (AMD EPYC), summing to 65 s.", "r²SCAN relaxation (7 atoms, 240 k-points, 5 steps): 13 s on 16 vCPUs (AMD EPYC).", "r²SCAN single point with band energies (7 atoms, 200 k-points, bands at 220 k-points): 9 s on 16 vCPUs (AMD EPYC).", "r²SCAN single point with density of states (7 atoms, 144 k-points, 1,152-point k-mesh for the density of states): 11 s on 16 vCPUs (AMD EPYC).", "r²SCAN+SOC single point with density of states (7 atoms, 144 k-points, 1,152-point k-mesh for the density of states): 29 s on 16 vCPUs (AMD EPYC).", "Together these used 22 vCPU-minutes."]}}